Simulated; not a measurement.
{"formula": "HfRhAu", "space_group": "P4/nmm", "property": "orbital make-up of the electronic states", "method": {"name": "r²SCAN, with Löwdin's projections of the states", "program": "our DFT code", "known_error": "In our tests on 61 crystals, our DFT code and VASP agreed within 0.05 eV on a centre and 1 point on a share nine times in ten, but another choice of orbitals often changes a share by 10 to 60% of itself, and typically moves a centre by 0.1 eV, or by 0.3 for an early metal's d and 0.7 for a metal's p."}, "notes": ["Our DFT code projects the states on free atoms' orbitals, made orthogonal by Löwdin's method, and our own script averages over energy, so counts and shares are approximate.", "A shell's centre is the mean energy of the middle 80% of its filled states, over all its element's atoms, and its marks are the means around their 10% and 90% points. Its count includes its share of the bonds, so a formally empty shell has one too.", "Energies are from the Fermi level, and states are counted down to −12 eV, or −17 for Hf 5d. A shell may have gaps between its marks, so its centre is a mean and needn't be a level. Weight in a distant band can pull a mark far out, and the centre too.", "Densities of states are of both spins, and are converged to about 5%, except beside narrow peaks and in dips. Those at the Fermi level are averaged over about 0.1 eV, so beside a steep edge they take in its tail.", "The rest of the states lies in shells that aren't named, such as most elements' outer s, or in no orbital, as between the atoms. Most metals' empty p shells aren't projected on, so their neighbours' counts and shares take in part of that weight.", "These states are calculated without spin–orbit coupling, which would split Au 5d and Hf 5d."], "values": {"filled_shells": {"Hf 5d": {"electrons_per_atom": 2.9, "centre_eV": -2.69, "lower_mark_eV": -5.6, "upper_mark_eV": -0.4}, "Rh 4d": {"electrons_per_atom": 8.4, "centre_eV": -2.32, "lower_mark_eV": -4.1, "upper_mark_eV": -0.7}, "Au 5d": {"electrons_per_atom": 9.6, "centre_eV": -4.78, "lower_mark_eV": -6.2, "upper_mark_eV": -2.9}}, "states_at_the_fermi_level_per_eV_per_atom": 0.51, "mean_states_per_eV_per_atom_in_ranges_from_the_fermi_level": {"−1.5 to 0 eV": 0.95, "−0.3 to 0 eV": 0.64, "0 to 0.3 eV": 0.38, "0 to 1.5 eV": 0.33}, "shares_at_the_fermi_level_percent": {"Hf 5d": 41, "Rh 4d": 30, "Au 5d": 2, "the rest": 27}, "states_at_the_fermi_level_per_eV_per_atom_of_its_element": {"Hf 5d": 0.63, "Rh 4d": 0.46, "Au 5d": 0.036}}, "structure": {"origin_choice": 2, "cell": {"a": 3.443, "c": 8.775}, "sites": [["Hf", "2c", 0.25, 0.25, 0.2271], ["Rh", "2c", 0.25, 0.25, 0.9057], ["Au", "2c", 0.25, 0.25, 0.5866]], "relaxed_in": "r²SCAN", "starting_structure": "a calculated one from the Open Quantum Materials Database"}, "ground_state": {"method": "r²SCAN", "program": "our DFT code", "energy_above_hull_meV_per_atom": 53, "magnetic_order": "none"}, "notes_on_the_results": {"notes": ["Within 1.5 eV of the Fermi level the density of states, per eV and atom and averaged over about 0.1 eV, is highest (1.62) at −1.05 eV. It stays above half of that from −1.33 to −0.53 eV. Within 1.5 eV of the Fermi level it is lowest (0.27) at the upper end of that range."]}, "run_times": {"this_property": ["Our DFT code, r²SCAN single point with density of states (6 atoms, 400 k-points, 2,888-point k-mesh for the density of states): 25 s on 4 vCPUs (AMD EPYC)."]}}